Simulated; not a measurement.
{"formula": "MgCrRh2", "space_group": "P4/mmm", "property": "relaxed structure and formation energy", "method": {"name": "r²SCAN", "program": "dft", "known_error": "On magnetic metals in our tests, it missed measured formation enthalpies by 0.08 eV per atom and volumes by 2% on average. Its competing phases and elements may have used any of our builds. Put on one zero, their energies agreed within 0.13 meV per atom in nine of ten, but about one magnetic run in fifty ended in another state."}, "notes": ["A learned potential took the relaxation's first steps, and DFT finished it. No distortion of lower symmetry was looked for, except any that an order of spins or orbitals brings, so the crystal may be unstable against one.", "The hull is built from a list of measured and predicted phases of these elements, in the same method. Most of those were relaxed by a learned potential and then loosely by DFT, which in a few left the potential's cell as it was.", "In our tests the cohesive energies of 22 transition metals missed by 0.4 eV per atom on average, and a compound carries its elements' errors in proportion.", "The states at the Fermi level are averaged over about 0.1 eV.", "The formation energy is relative to hcp Mg, antiferromagnetic bcc Cr and fcc Rh.", "r²SCAN puts the magnetic metals Cr, Fe and Co too low in energy beside many of their compounds, so one that has been made can seem unstable, most of all where that element is among its competing phases. In our tests, the formation energies of CoSb, Co₂P, Zr₂Co, HfCo₂, FeGe, FeSi and Cr₃Si lay about 0.1 to 0.2 eV per atom above measured ones, but those of Pt's alloys with Cr or Fe (CrPt₃, FePt, FePt₃ and Fe₃Pt) lay about as far below.", "r²SCAN can give a metal moments that are too large, or that the real one lacks, and can choose the wrong order."], "structure": {"cell": {"a": 4.323, "c": 3.027}, "sites": [["Mg", "1a", 0, 0, 0], ["Cr", "1c", 0.5, 0.5, 0], ["Rh", "2e", 0, 0.5, 0.5]], "relaxed_in": "r²SCAN", "before_relaxation": {"source": "a calculated one from the Alexandria database", "space_group": "P4/mmm", "cell": {"a": 4.366, "c": 3.007}, "sites": [["Mg", "1a", 0, 0, 0], ["Cr", "1c", 0.5, 0.5, 0], ["Rh", "2e", 0, 0.5, 0.5]]}}, "values": {"formation_energy_eV_per_atom": -0.302, "energy_above_hull_meV_per_atom": 27, "cohesive_energy_eV_per_atom": 4.32, "band_gap_eV": 0.0, "states_at_fermi_level_per_eV_per_atom": 0.76, "unenhanced_sommerfeld_coefficient_mJ_per_K2_per_mol_of_atoms": 1.8, "density_g_per_cm3": 8.28, "volume_Å3_per_atom": 14.14, "magnetic_order": "antiferromagnetic", "kind_of_order_is_decided_in_this_method": true, "net_moment_μB_per_formula_unit": 0.0, "dimensions_of_bonding": 3, "is_polar": false, "nearest_neighbours_Å": {"Cr–Rh": 2.64, "Mg–Rh": 2.64}, "neighbours": {"Mg": "8 Rh at 2.64 Å, 2 Mg at 3.03 Å and 4 Cr at 3.06 Å", "Cr": "8 Rh at 2.64 Å, 2 Cr at 3.03 Å and 4 Mg at 3.06 Å", "Rh": "4 Mg at 2.64 Å, 4 Cr at 2.64 Å and 6 Rh (2 at 3.03 and 4 at 3.06 Å)"}, "lowest_mixture_of_other_formulas": [{"formula": "Mg3CrRh4", "space_group": "P4/mmm", "share_of_atoms": 0.667, "formation_energy_eV_per_atom": -0.418, "structure_is_from": "our own calculations"}, {"formula": "CrRh", "space_group": "P4/mmm", "share_of_atoms": 0.333, "formation_energy_eV_per_atom": -0.15, "structure_is_by_analogy": true}], "energy_above_that_mixture_meV_per_atom": 27}, "notes_on_the_results": {"notes": ["Another structure of this formula, one built by analogy with a form of MgMnRh₂, in space group Fm-3m, lies 5 meV per atom below the crystal, which counts as a tie, and has nearly the same volume."]}, "run_times": {"relaxation_and_ground_state": ["The learned potential PET-OMat, first guess at the structure, which DFT may not use (4 atoms): 9 s on 4 vCPUs (Intel Xeon).", "r²SCAN single point, 13 runs (spin-polarised): from 6 s (4 atoms, 160 k-points) to 46 s (16 atoms, 200 k-points, light settings) on 4 vCPUs (Intel Xeon), summing to 4.3 min.", "r²SCAN single point (16 atoms, 256 k-points, spin-polarised, light settings): 11 s on 16 vCPUs (AMD EPYC).", "r²SCAN relaxation (4 atoms, 648 k-points, spin-polarised, 5 steps): 17 s on 4 vCPUs (Intel Xeon).", "r²SCAN relaxation, 3 runs (spin-polarised): from 4 s (8 atoms, 7×7×7 k-mesh, 4 steps) to 25 s (4 atoms, 3,630 k-points, 5 steps) on 16 vCPUs, summing to 36 s.", "r²SCAN single point with band energies (8 atoms, 768 k-points, bands at 197 k-points, spin-polarised): 26 s on 16 vCPUs (Intel Xeon).", "Together these used 39 vCPU-minutes."]}}